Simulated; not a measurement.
{"formula": "Th2Se5", "space_group": "Pbcn", "property": "relaxed structure and ground state", "method": {"name": "PBEsol", "program": "dft", "in_general": "The crystal is relaxed with density functional theory in a plane-wave PAW code, using PBEsol, a GGA functional, with spin. DFT starts from a learned potential's guess (PET-MAD or PET-OMat) where that lies near the starting structure, and from the starting structure too where the guess goes far. A few collinear magnetic orders are tried wherever a moment survives, and the relaxation keeps the starting symmetry unless such an order lowers it. All this is at 0 K, for perfectly ordered crystals, without zero-point energy, spin–orbit coupling, a Hubbard U or long-range dispersion forces."}, "notes": ["Thorium has no stable isotope, so this crystal is radioactive."], "values": {"volume_Å3_per_atom": 23.69, "density_g_per_cm3": 8.6, "formation_energy_eV_per_atom": -1.583, "band_gap_eV": 0.54, "least_direct_gap_eV": 0.59, "magnetic_order": "none"}, "structure": {"cell": {"a": 7.9, "b": 10.628, "c": 7.902}, "sites": [["Th", "8d", 0.2578, 0.1463, -0.0077], ["Se", "4c", 0, 0.7506, 0.25], ["Se", "8d", 0.1136, 0.1034, 0.3634], ["Se", "8d", 0.1295, 0.393, 0.1198]], "relaxed_in": "PBEsol", "starting_structure": "a measured one from the Crystallography Open Database", "before_relaxation": {"space_group": "Pbcn", "cell": {"a": 7.922, "b": 10.715, "c": 7.938}, "sites": [["Th", "8d", 0.245, 0.147, 0.007], ["Se", "4c", 0, 0.755, 0.25], ["Se", "8d", 0.1, 0.112, 0.372], ["Se", "8d", 0.14, 0.4, 0.129]]}}, "measured": ["Measured at an unlisted temperature: a = 7.922 Å, b = 10.715 Å and c = 7.938 Å (Zeitschrift für Kristallographie 214, 341, 1999; COD 8103517). The relaxed volume is 1.5% smaller. In the measured cell, the relaxed fractional coordinates put every atom within 0.16 Å of its measured place."], "notes_on_the_results": {"notes": ["Relaxed Th₂Se₅: space group Pbcn, 28 atoms in the primitive cell, 23.69 Å³ per atom, 8.60 g/cm³", "Neighbours: Th has 10 Se at 2.99 to 3.18 Å. Se1 has 4 Th (2 at 3.00 and 2 at 3.01 Å). Se2 has 2 Se at 2.54 and 2.87 Å and 4 Th (1 at 3.02, 1 at 3.06 and 2 at 3.18 Å). Se3 has 2 Se at 2.87 and 2.90 Å and 4 Th at 2.99 to 3.10 Å.", "DFT ends in this structure both from the starting structure and from a learned potential's guess.", "Formation energy: −1.583 eV per atom, from fcc Th (space group Fm-3m) and trigonal Se (space group P3_121).", "Magnetism: no moments survive from a start with parallel spins.", "Band gap (PBEsol): 0.54 eV, indirect, from a point near k = (0.44, 0.5, 0.06) to a point near k = (0.37, 0.08, 0.13). At their nearest, the two edges' k-points lie 0.26 Å⁻¹ apart. The least direct gap is 0.59 eV, at a point near k = (0.43, 0.02, 0.07). Here k is in the reciprocal axes of the conventional cell."]}, "run_times": {"this_calculation": ["The learned potential PET-MAD, first guess at the structure, which DFT may not use (28 atoms): 11 s on 4 vCPUs (Intel Xeon).", "PBEsol single point, 2 runs (28 atoms, 3×3×3 k-mesh, spin-polarised): 96 s to 1.7 min each on 4 vCPUs (Intel Xeon).", "PBEsol relaxation, 4 runs (28 atoms): from 12 s (3×3×3 k-mesh, 6 steps) to 62 s (72 k-points, 8 steps) on 16 vCPUs, summing to 1.7 min.", "PBEsol relaxation (28 atoms, 8 k-points, 6 steps): 65 s on 4 vCPUs (Intel Xeon).", "PBEsol single point with band energies, 6 runs (28 atoms, 36 k-points): from 28 s (bands at 43 k-points) to 54 s (bands at 73 k-points) on 16 vCPUs, summing to 4.1 min.", "Together these used 1.8 vCPU-hours."]}}